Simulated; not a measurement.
{"formula": "Al2O3", "crystal": "Al2O3", "space_group": "R-3c", "property": "how much a point defect lowers the lattice thermal conductivity", "of": {"defect": "Rh on Al's site", "site": "12c (0, 0, 0.1482)", "charge": 0, "unpaired_electrons": 0, "guest's_distance_from_that_site_in_r²SCAN_Å": 0.07, "masses_amu": {"Rh": 102.9, "Al": 27.0}, "1e20_per_cm3_as_percent_of_the_atoms": 0.085}, "series": ["Defects on Al's site in Al2O3, at a charge of 0, as scatterers of heat", "Rh on Al's site in Al2O3, at each charge, as a scatterer of heat", "Rh on Al's site in different crystals, at a charge of 0, as a scatterer of heat"], "method": {"programs": "VASP 6.6.1 for the forces, phono3py 4.13 for three-phonon scattering and the Boltzmann equation, FourPhonon 1.3 for four-phonon scattering, and our own scripts for the sum over the three lowest branches, isotope scattering (by Tamura's formula), relaxations, force constants and T-matrix", "steps": ["The defect's spin and starting structure were taken from a separate search of ours in VASP, among several structures. By that search's energies in r²SCAN, set against HSE06's band edges, this is its stable charge for Fermi levels from 1.95 to 5.58 eV above the valence-band top, in a gap of 8.11 eV.", "It was relaxed in r²SCAN in supercells of 80 and 160 sites, and from r²SCAN's structure in HSE06 and in PBEsol in 80, each at that method's own lattice constants. Its distances and stretching constants are given for the large supercell in r²SCAN, and for the small one in the other two.", "In each of those, force constants were calculated for the guest and its first neighbours, and for any far-moved or spin-bearing atoms and their neighbours, by moves of ±0.02 Å, with symmetry used for equivalent atoms. In r²SCAN's small supercell that was done for the nearest 11 atoms, out to about the second neighbours, and every method takes the outer ones' part from there. HSE06 and PBEsol take the change from the small supercell to the large one from r²SCAN. Further out, to about 8 Å, the change in the force constants comes from the defect's strain and the pure crystal's third-order constants.", "Each phonon's rate of scattering is the T-matrix's, which holds to all orders for one defect in an endless crystal (after Mingo and others, 2010). It's averaged over the defect's orientations, multiplied by the concentration, and added to the phonon's other rates. A rate that is given for a frequency is a weighted mean over the phonons within about 12% of it, each scaled to it as the fourth power (or within about 20% and as the square, for the pure crystal's). So near a sharp resonance it can be far from the rate at that very frequency. Mass and bonds interfere, so their separate parts don't add up to the whole. A resonance here is a frequency at which one scattering channel's phase shift rises through an odd multiple of π/2, where that channel scatters as strongly as it can. It may be sharp or very broad, and is counted only if the shift goes on by at least 0.1π before it falls back. The shifts are found with the crystal's spectrum smoothed over about 0.2% of its highest frequency, so a resonance that needs a sharper feature of that spectrum, such as a flat band's edge, isn't counted. In 200 tests on coarser grids of frequencies and wavevectors, 96% gave the same result within 3%. In the others the lowest resonance moved by up to 60%, or was found on only one grid.", "The pure crystal was relaxed in each method, at 0 K and with no thermal expansion. HSE06's was relaxed in r²SCAN with the hybrid's change in the forces and stress added, as found in a supercell of 80 atoms.", "Its harmonic force constants come from moving each atom by ±0.02 Å, in r²SCAN in a supercell of 160 atoms. HSE06's and PBEsol's are those, plus the method's own difference from r²SCAN in 80 atoms. Each supercell has one k-point, away from Γ, and a cutoff of 420 eV. The dipoles' long-range part has VASP's Born charges in PBEsol, and the electronic permittivity in r²SCAN from our DFT code. It's multiplied by 1.01 in HSE06 and 0.92 in PBEsol, as fitted to their distant force constants.", "Its third- and fourth-order constants were fitted to the forces in small, randomly shaken supercells, in r²SCAN and in PBEsol. HSE06 has no fit of its own. It takes r²SCAN's, with the third order multiplied by 0.99, the ratio of the two methods' cubic forces in one shaken supercell.", "The conductivity is the lattice's alone, with three-phonon, four-phonon and natural isotope scattering, and is a mean over directions unless one is named. Relaxation times were summed over a mesh of 2,535 wavevectors, except in the three lowest branches, which our own script summed over 6,000 distinct ones that crowd towards Γ. There the three- and four-phonon rates are interpolated, with the three-phonon ones near Γ calculated on meshes two and four times as fine. For longer waves than were calculated, both are taken to fall as the square of the frequency. What the full solution of the Boltzmann equation adds to the relaxation times' result was taken from a mesh of 441 wavevectors, and the tunnelling between branches was added."], "known_error": "This method missed our pass mark against measurements at 300 K. For 11 impurities that give few free carriers, r²SCAN's added thermal resistivity is typically off by a factor of 1.6, either way, where the mark was 1.5. The worst three are off by 2.5 to 3, and the conductivity itself typically by 22%. Of 21 pairs of their samples that differ clearly, 15 are in the right order. A twelfth impurity gave no result. No oxide is in that check. The change in the force constants is cut off beyond the nearest atoms, in every method alike. Against r²SCAN's own forces for a frozen sound wave, on ten dopants, that put the bonds' part of the scattering off by about 10% in the middle of the acoustic band, and by a typical factor of 1.5 (2.7 at worst) at the lowest frequencies tested, either way. Against published calculations of 12 defects, r²SCAN's added resistivity is within 40% for nine. For three shallow dopants it's about two to four times smaller than theirs, which we haven't explained."}, "results": {"r²SCAN": {"mean_conductivity_at_300_K_W_per_m_K": {"pure": 38.8, "1e17 per cm³": 38.8, "1e18 per cm³": 38.7, "1e19 per cm³": 37.6, "1e20 per cm³": 31.0, "1e21 per cm³": 16.8}, "defects_per_cm3_that_lower_it_by": {"a tenth": 3.9e+19, "half": 6.5e+20}, "with_1e20_defects_per_cm3": {"fall_at_300_K_percent": 20, "added_thermal_resistivity_at_300_K_m_K_per_kW": 6.5, "conductivity_at_300_K_with_part_of_the_scattering_W_per_m_K": {"the change of mass alone": 30.8, "the change of the bonds alone": 36.3}, "other_conductivities_W_per_m_K": {"across c, at 300 K": {"pure": 38.9, "with_defects": 31.3}, "along c, at 300 K": {"pure": 38.7, "with_defects": 30.4}, "at 200 K": {"pure": 76.0, "with_defects": 52.1}, "at 400 K": {"pure": 26.5, "with_defects": 22.7}, "at 600 K": {"pure": 16.7, "with_defects": 15.2}, "with boundaries that limit free paths to 20 nm, at 300 K": {"pure": 13.3, "with_defects": 11.5}, "with boundaries that limit free paths to 100 nm, at 300 K": {"pure": 22.5, "with_defects": 17.9}, "with boundaries that limit free paths to 1000 nm, at 300 K": {"pure": 32.2, "with_defects": 25.0}}, "below_which_half_of_the_heat_is_carried_by_relaxation_times_at_300_K": {"frequency_THz": {"pure": 5.1}, "free_path_nm": {"pure": 53}}, "mean_scattering_rates_of_phonons_at_300_K_per_ns": {"2 THz": {"by_the_defects": 0.83, "by_their_mass_alone": 0.73, "by_their_bonds_alone": 0.19, "in_the_pure_crystal": 33}, "3 THz": {"by_the_defects": 5.0, "by_their_mass_alone": 5.8, "by_their_bonds_alone": 1.0, "in_the_pure_crystal": 75}, "4 THz": {"by_the_defects": 21, "by_their_mass_alone": 42, "by_their_bonds_alone": 3.2, "in_the_pure_crystal": 130}, "6 THz": {"by_the_defects": 150, "by_their_mass_alone": 190, "by_their_bonds_alone": 16, "in_the_pure_crystal": 260}, "8 THz": {"by_the_defects": 110, "by_their_mass_alone": 82, "by_their_bonds_alone": 32, "in_the_pure_crystal": 360}, "12 THz": {"by_the_defects": 95, "by_their_mass_alone": 42, "by_their_bonds_alone": 75, "in_the_pure_crystal": 350}}}, "lowest_resonance": {"frequency_THz": 9.0}, "the_guest's_neighbours": [{"to": "3 O", "distance_Å": 2.01, "stretching_constant_eV_per_Å2": 12.6}, {"to": "3 O", "distance_Å": 2.02, "stretching_constant_eV_per_Å2": 11.8}], "Al's_neighbours_in_the_pure_crystal": [{"to": "3 O", "distance_Å": 1.85, "stretching_constant_eV_per_Å2": 6.7}, {"to": "3 O", "distance_Å": 1.97, "stretching_constant_eV_per_Å2": 1.5}], "principal_stiffnesses_against_moving_that_atom_alone_eV_per_Å2": {"Rh": [39.6, 42.4, 42.4], "Al in the pure crystal": [20.3, 23.0, 23.0]}}, "HSE06": {"mean_conductivity_at_300_K_W_per_m_K": {"pure": 36.7, "1e17 per cm³": 36.7, "1e18 per cm³": 36.6, "1e19 per cm³": 35.7, "1e20 per cm³": 29.9, "1e21 per cm³": 16.6}, "defects_per_cm3_that_lower_it_by": {"a tenth": 4.5e+19, "half": 7.4e+20}, "with_1e20_defects_per_cm3": {"fall_at_300_K_percent": 18, "added_thermal_resistivity_at_300_K_m_K_per_kW": 6.1, "conductivity_at_300_K_with_part_of_the_scattering_W_per_m_K": {"the change of mass alone": 29.3, "the change of the bonds alone": 34.6}, "other_conductivities_W_per_m_K": {"across c, at 300 K": {"pure": 36.7, "with_defects": 30.2}, "along c, at 300 K": {"pure": 36.6, "with_defects": 29.5}, "at 200 K": {"pure": 71.3, "with_defects": 50.4}, "at 400 K": {"pure": 25.2, "with_defects": 21.9}, "at 600 K": {"pure": 15.9, "with_defects": 14.6}, "with boundaries that limit free paths to 20 nm, at 300 K": {"pure": 12.9, "with_defects": 11.3}, "with boundaries that limit free paths to 100 nm, at 300 K": {"pure": 21.5, "with_defects": 17.5}, "with boundaries that limit free paths to 1000 nm, at 300 K": {"pure": 30.5, "with_defects": 24.3}}, "below_which_half_of_the_heat_is_carried_by_relaxation_times_at_300_K": {"frequency_THz": {"pure": 5.1}, "free_path_nm": {"pure": 51}}, "mean_scattering_rates_of_phonons_at_300_K_per_ns": {"2 THz": {"by_the_defects": 0.83, "by_their_mass_alone": 0.76, "by_their_bonds_alone": 0.19, "in_the_pure_crystal": 35}, "3 THz": {"by_the_defects": 4.9, "by_their_mass_alone": 6.1, "by_their_bonds_alone": 0.97, "in_the_pure_crystal": 80}, "4 THz": {"by_the_defects": 20, "by_their_mass_alone": 45, "by_their_bonds_alone": 3.0, "in_the_pure_crystal": 140}, "6 THz": {"by_the_defects": 130, "by_their_mass_alone": 180, "by_their_bonds_alone": 14, "in_the_pure_crystal": 280}, "8 THz": {"by_the_defects": 100, "by_their_mass_alone": 79, "by_their_bonds_alone": 30, "in_the_pure_crystal": 380}, "12 THz": {"by_the_defects": 92, "by_their_mass_alone": 41, "by_their_bonds_alone": 72, "in_the_pure_crystal": 380}}}, "lowest_resonance": {"frequency_THz": 8.9}, "the_guest's_neighbours": [{"to": "6 O", "distance_Å": 2.0, "stretching_constant_eV_per_Å2": 12.5}], "Al's_neighbours_in_the_pure_crystal": [{"to": "3 O", "distance_Å": 1.85, "stretching_constant_eV_per_Å2": 6.4}, {"to": "3 O", "distance_Å": 1.97, "stretching_constant_eV_per_Å2": 1.4}], "principal_stiffnesses_against_moving_that_atom_alone_eV_per_Å2": {"Rh": [41.7, 44.0, 44.0], "Al in the pure crystal": [19.9, 22.7, 22.7]}}, "PBEsol": {"mean_conductivity_at_300_K_W_per_m_K": {"pure": 35.9, "1e17 per cm³": 35.9, "1e18 per cm³": 35.8, "1e19 per cm³": 34.9, "1e20 per cm³": 29.0, "1e21 per cm³": 15.8}, "defects_per_cm3_that_lower_it_by": {"a tenth": 4.1e+19, "half": 6.9e+20}, "with_1e20_defects_per_cm3": {"fall_at_300_K_percent": 19, "added_thermal_resistivity_at_300_K_m_K_per_kW": 6.7, "conductivity_at_300_K_with_part_of_the_scattering_W_per_m_K": {"the change of mass alone": 28.6, "the change of the bonds alone": 33.7}, "other_conductivities_W_per_m_K": {"across c, at 300 K": {"pure": 36.1, "with_defects": 29.4}, "along c, at 300 K": {"pure": 35.5, "with_defects": 28.2}, "at 200 K": {"pure": 69.5, "with_defects": 48.4}, "at 400 K": {"pure": 24.7, "with_defects": 21.3}, "at 600 K": {"pure": 15.6, "with_defects": 14.2}, "with boundaries that limit free paths to 20 nm, at 300 K": {"pure": 12.7, "with_defects": 11.0}, "with boundaries that limit free paths to 100 nm, at 300 K": {"pure": 21.2, "with_defects": 17.0}, "with boundaries that limit free paths to 1000 nm, at 300 K": {"pure": 29.9, "with_defects": 23.6}}, "below_which_half_of_the_heat_is_carried_by_relaxation_times_at_300_K": {"frequency_THz": {"pure": 5.0}, "free_path_nm": {"pure": 49}}, "mean_scattering_rates_of_phonons_at_300_K_per_ns": {"2 THz": {"by_the_defects": 0.94, "by_their_mass_alone": 0.84, "by_their_bonds_alone": 0.22, "in_the_pure_crystal": 36}, "3 THz": {"by_the_defects": 5.8, "by_their_mass_alone": 7.0, "by_their_bonds_alone": 1.1, "in_the_pure_crystal": 81}, "4 THz": {"by_the_defects": 24, "by_their_mass_alone": 55, "by_their_bonds_alone": 3.7, "in_the_pure_crystal": 140}, "6 THz": {"by_the_defects": 140, "by_their_mass_alone": 150, "by_their_bonds_alone": 19, "in_the_pure_crystal": 280}, "8 THz": {"by_the_defects": 97, "by_their_mass_alone": 74, "by_their_bonds_alone": 33, "in_the_pure_crystal": 360}, "12 THz": {"by_the_defects": 89, "by_their_mass_alone": 38, "by_their_bonds_alone": 75, "in_the_pure_crystal": 380}}}, "lowest_resonance": {"frequency_THz": 8.6}, "the_guest's_neighbours": [{"to": "6 O", "distance_Å": 2.01, "stretching_constant_eV_per_Å2": 12.3}], "Al's_neighbours_in_the_pure_crystal": [{"to": "3 O", "distance_Å": 1.86, "stretching_constant_eV_per_Å2": 6.4}, {"to": "3 O", "distance_Å": 1.97, "stretching_constant_eV_per_Å2": 1.6}], "principal_stiffnesses_against_moving_that_atom_alone_eV_per_Å2": {"Rh": [39.3, 41.8, 41.8], "Al in the pure crystal": [19.0, 21.7, 21.7]}}}, "agreement": "At 300 K, 1e20 of these defects per cm³ lower the mean conductivity by 20% in r²SCAN, 18% in HSE06 and 19% in PBEsol. So the methods agree closely on the added resistivity, whose largest value is 1.09 times the smallest. Beside that of the Al that it replaces, the guest's mean stiffness is 88% higher in r²SCAN, 99% higher in HSE06 and 97% higher in PBEsol. In every method the change of mass alone scatters more than that of the bonds. The lowest resonance is at 9.0 THz in r²SCAN, 8.9 THz in HSE06 and 8.6 THz in PBEsol.", "structure": {"host": {"cell_in_Å": {"r²SCAN": {"a": 4.754, "c": 12.98}, "HSE06": {"a": 4.751, "c": 12.973}, "PBEsol": {"a": 4.773, "c": 13.008}}, "sites_in_r²SCAN": [["Al", "12c", 0.0, 0.0, 0.1482], ["O", "18e", 0.3063, 0.0, 0.25]], "starting_structure": "a measured one from the Crystallography Open Database"}, "the_guest's_place_in_r²SCAN_as_fractions_of_the_cell": [0.0, 0.0, 0.154], "nearby_atoms_in_r²SCAN_in_Å_from_the_guest_with_x_along_a_and_y_in_the_plane_of_a_and_b": [["Rh", 0.0, 0.0, 0.0], ["O", 0.99, 1.47, -0.95], ["O", -1.77, 0.12, -0.95], ["O", 0.78, -1.59, -0.95], ["O", 1.53, 0.03, 1.32], ["O", -0.79, 1.31, 1.32], ["O", -0.74, -1.34, 1.32], ["Al", 0.0, 0.0, 2.62], ["Al", -2.4, 1.38, 0.39], ["Al", 0.01, -2.77, 0.39], ["Al", 2.39, 1.39, 0.39]]}, "notes": {"on all the methods": ["These values are for this defect alone, spread at random, with no clusters or precipitates. The higher concentrations may be far more than the crystal can dissolve.", "Spin–orbit coupling is left out.", "In r²SCAN, the added resistivity at 1e20 per cm³ changes by 0.31% without the finest mesh of wavevectors, by relaxation times, and by 2.7% if the second neighbours' own force constants come from the strain alone.", "One of the pure crystal's shear moduli can be found from its long waves in two ways, which elasticity requires to agree. As speeds of sound, they differ by 7% in r²SCAN, probably from errors in the supercell's most distant force constants. ", "The pure crystal's own force constants and scattering rates were calculated once beforehand, in 304 core-hours, which the runs below leave out."]}, "run_times": ["r²SCAN relaxation in VASP, 2 runs (80 to 160 atoms): 293 to 547 s each on 16 vCPUs (AMD EPYC, Intel Xeon).", "r²SCAN force constants in VASP, 3 runs (80 to 160 atoms): 1,109 to 1,300 s each on 16 vCPUs (AMD EPYC, Intel Xeon).", "the change in the force constants, and the supercell's stability, 4 runs: 2 to 3 s each on 4 vCPUs (AMD EPYC, Intel Xeon).", "the T-matrix, and the Boltzmann equation in phono3py, 3 runs: 149 to 219 s each on 16 vCPUs (AMD EPYC, Intel Xeon).", "the scattering's phase shifts, for any resonances, 3 runs: 73 to 84 s each on 16 vCPUs (AMD EPYC).", "HSE06 relaxation in VASP (80 atoms): 561 s on 16 vCPUs (Intel Xeon).", "HSE06 force constants in VASP (80 atoms): 2,656 s on 16 vCPUs (AMD EPYC).", "PBEsol relaxation in VASP (80 atoms): 134 s on 16 vCPUs (Intel Xeon).", "PBEsol force constants in VASP (80 atoms): 425 s on 16 vCPUs (AMD EPYC)."]}